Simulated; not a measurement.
{"formula": "B2O3", "space_group": "P3_121", "property": "electric field gradients and quadrupole couplings", "method": {"name": "r²SCAN", "program": "dft", "known_error": "In our tests on 74 crystals, 83 quadrupole couplings of various elements lay typically 10% from the measured ones, and within 25% four times in five, though small ones can be far off."}, "notes": ["The gradients are for atoms at rest. Vzz is the tensor's principal value of largest size. A coupling is the size of eQVzz/h, for the isotope's tabulated quadrupole moment Q (Stone, IAEA, INDC(NDS)-0833, 2021). A site's number counts its element's sites in the structure's order.", "The remaining notes are on the crystal's structure and ground state.", "The gap in r²SCAN is typically 20 to 30% too narrow, by our tests."], "structure": {"cell": {"a": 4.344, "c": 8.388}, "sites": [["B", "6c", 0.1675, 0.3973, 0.8914], ["O", "3a", 0.8403, 0, "1/3"], ["O", "6c", 0.1441, 0.5458, 0.4621]], "relaxed_in": "r²SCAN", "starting_structure": "a measured one from the Crystallography Open Database"}, "values": {"sites": {"B": {"Vzz_1e21_V_per_m2": 2.64, "asymmetry": 0.08, "Vzz_axis": "at 84° to its shortest bond (to O)", "isotope": "11B", "quadrupole_coupling_size_MHz": 2.59, "highest_NQR_line_MHz": 1.3}, "O1": {"Vzz_1e21_V_per_m2": 9.95, "asymmetry": 0.25, "isotope": "17O", "quadrupole_coupling_size_MHz": 6.16, "highest_NQR_line_MHz": 1.82}, "O2": {"Vzz_1e21_V_per_m2": 9.65, "asymmetry": 0.45, "isotope": "17O", "quadrupole_coupling_size_MHz": 5.97, "highest_NQR_line_MHz": 1.73}}}, "ground_state": {"method": "r²SCAN", "program": "dft", "energy_above_hull_meV_per_atom": 0, "magnetic_order": "none"}, "notes_on_the_results": {"notes": ["By Löwdin's projections, B's p orbital along the axis of Vzz holds 0.47 electrons, and the two across it 0.61 each on average. These counts move charge from anions to cations, so they compare only between sites with like neighbours, and to about 0.03 electron. So small an imbalance says little about the gradient."]}, "run_times": {"this_property": ["r²SCAN single point with electric field gradients (15 atoms, 375 k-points): 11 s on 4 vCPUs (AMD EPYC).", "r²SCAN single point (15 atoms, 375 k-points): 8 s on 4 vCPUs (AMD EPYC).", "Together these used 76 vCPU-seconds."]}}